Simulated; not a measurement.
{"formula": "Al(IO3)3", "space_group": "P6_3", "property": "surface energy and band edges", "of": {"face": "(0 0 0 1)", "terminations": ["3 I, with 3 O at 0.42 Å beneath it as cut", "Al, with 3 O at 0.54 Å beneath it as cut"]}, "method": {"name": "r²SCAN on a slab", "program": "dft"}, "notes": ["The cut breaks 4.3 Al–O (1.90 Å) bonds per nm², for the two new faces together.", "The slab's two sides differ, so its energy and stress are their means, and any pair of numbers is in the order of the terminations.", "The slab is bare and stoichiometric. A learned potential (PET-OMat) chose its cut.", "The values leave out spin–orbit coupling.", "The remaining notes are on the crystal's structure and ground state.", "The gap in r²SCAN is typically 20 to 30% too narrow, by our tests."], "caution": "Some of these results are doubtful; see the notes after them.", "values": {"mean_surface_energy_J_per_m2": null, "ionisation_energy_eV": null, "electron_affinity_eV": null}, "structure": {"cell": {"a": 9.018, "c": 5.25}, "sites": [["Al", "2b", "1/3", "2/3", 0], ["I", "6c", 0.0226, 0.3355, 0.6416], ["O", "6c", 0.0423, 0.2161, 0.8982], ["O", "6c", 0.132, 0.5498, 0.7941], ["O", "6c", 0.1935, 0.7103, 0.2218]], "relaxed_in": "r²SCAN", "starting_structure": "a calculated one from the Materials Project", "slab": {"atoms": 78, "thickness_A": 15.8, "surface_cell": {"a": 9.02, "b": 9.02, "gamma": 120.0}}}, "ground_state": {"method": "r²SCAN", "program": "dft", "energy_above_hull_meV_per_atom": 0, "magnetic_order": "none"}, "notes_on_the_results": {"notes": ["As cut, the slab has an electric field inside, from a polar cut or from charge that passes between its sides, and it wasn't relaxed. Another termination of this face needn't have one. Such a field tilts a slab's levels, and makes its energy depend on its thickness. So its figures are unreliable, and none is given as a value.", "The remaining notes are on the crystal's structure and ground state.", "An estimate puts this formula's other structure higher. It rests on a stored DFT result in the DFT code's r²SCAN+rVV10, shifted by a fit to the scale of the DFT code's r²SCAN. Only the shift depends on a structure that a learned potential relaxed."], "on_the_method": {"known_error": "None applies, since it gives no value."}}, "run_times": {"this_property": ["The learned potential PET-OMat, first guess at the structure, which DFT may not use (26 atoms): 10 s on 4 vCPUs (Intel Xeon).", "The learned potential PET-OMat, screening and relaxations of candidate slabs, 5 runs: from 2.8 min (at most 128 atoms, 1 face) to 14 min (at most 200 atoms, 5 faces) on 16 vCPUs (AMD EPYC), summing to 33 min.", "r²SCAN relaxation in a fixed cell (52 atoms, 8 k-points, cell with vacuum, 8 steps): 2.8 min on 4 vCPUs (Intel Xeon 6975P-C).", "r²SCAN relaxation in a fixed cell (78 atoms, 8 k-points, cell with vacuum, 7 steps): 6 s on one H100 GPU.", "r²SCAN single point (52 atoms, 12 k-points, cell with vacuum): 4 s on one H100 GPU.", "r²SCAN single point, 4 runs: from 13 s (26 atoms, 48 k-points) to 2.4 min (78 atoms, 8 k-points, cell with vacuum) on 4 vCPUs, summing to 3.4 min.", "r²SCAN relaxation in a fixed cell, 4 runs (8 k-points, cell with vacuum): from 34 s (78 atoms, 7 steps) to 2.9 min (130 atoms, 8 steps) on 16 vCPUs, summing to 6.6 min.", "r²SCAN single point, 13 runs: from 8 s (52 atoms, 6 k-points, cell with vacuum) to 58 min (156 atoms, 36 k-points, cell with vacuum) on 16 vCPUs, summing to 71 min.", "r²SCAN single point (26 atoms, 45 k-points): 19 s on 4 vCPUs (Intel Xeon).", "r²SCAN single point with band energies, 3 runs (bands at 18 k-points, cell with vacuum): from 2.3 min (78 atoms, 12 k-points) to 5.2 min (130 atoms, 8 k-points) on 16 vCPUs, summing to 9.8 min.", "r²SCAN single point with band energies, 2 runs (26 atoms, bands at 1 k-point): 12 s (16 k-points) and 19 s (36 k-points) on 4 vCPUs (Intel Xeon).", "HSE06 single point with band energies (26 atoms, 16 k-points, bands at 2 k-points): 33 s on 16 vCPUs (AMD EPYC).", "HSE06 single point, 3 runs (cell with vacuum): from 54 s (52 atoms, 6 k-points) to 1.7 min (78 atoms, 3 k-points) on 16 vCPUs (AMD EPYC), summing to 3.8 min.", "Together these used 33 vCPU-hours and 10 s of an H100.", "These runs were for 5 cuts of its faces together."]}}